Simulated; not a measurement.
{"formula": "Zr2W4Al3C3", "space_group": "C2/c", "property": "Bader charges", "method": {"name": "r²SCAN, with Bader's analysis of the density", "program": "our DFT code", "known_error": "In our tests on over 100 crystals, our DFT code's and VASP's mean charges of an element differed by 0.01 e in the median, and by about 0.3 e at most, in perchlorates, where our DFT code's match a calculation with all the electrons."}, "notes": ["Sites are numbered by element in the order of the structure's list, and are given only where an element's atoms differ by 0.05 e or more.", "A Bader charge is not an oxidation state: in a salt it's usually smaller, and in an alloy it also counts how the atoms share the space.", "Our own script averages the atoms' charges, and gives any maximum of the density on a bond between two like atoms of a non-metal or metalloid to those atoms.", "Electrons between the atoms, as in an electride, count as an atom's unless the density has a maximum there.", "The values leave out spin–orbit coupling."], "structure": {"cell": {"a": 9.299, "b": 5.383, "c": 13.926, "beta": 103.4}, "sites": [["Zr", "8f", 0.0426, 0.0824, 0.8848], ["W", "8f", 0.1091, 0.409, 0.0794], ["W", "8f", 0.2272, 0.4191, 0.4206], ["Al", "4e", 0, 0.4268, 0.25], ["Al", "8f", 0.2437, 0.1578, 0.2502], ["C", "4c", 0.25, 0.25, 0], ["C", "8f", 0.0823, 0.2464, 0.5]], "relaxed_in": "r²SCAN", "starting_structure": "a calculated one from the Open Quantum Materials Database"}, "values": {"mean_charges_e": {"Zr": 1.58, "W": -0.11, "Al": 0.81, "C": -1.72}, "charges_of_unlike_sites_e": {"Al1": 0.77, "Al2": 0.83}, "mean_basin_volumes_Å3": {"Zr": 14.2, "W": 18.8, "Al": 11.8, "C": 10.2}}, "ground_state": {"method": "r²SCAN", "program": "our DFT code", "energy_above_hull_meV_per_atom": 29, "magnetic_order": "none"}, "run_times": {"this_property": ["Our DFT code, r²SCAN single point with Bader charges (24 atoms, 300 k-points): 51 s on 16 vCPUs (AMD EPYC)."]}}